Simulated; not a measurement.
{"material": "amorphous B₃₈C₃₁N₂₀H₁₁ at 3.148 g/cm³", "family": "covalent amorphous films", "design": {"base": "B", "second": "N", "second_percent": 20, "third": "H", "third_percent": 11, "fourth": "C", "fourth_percent": 31, "packing": 102}, "nominal_atomic_percent": {"B": 38.0, "C": 31.0, "H": 11.0, "N": 20.0}, "method": "One cell of this glass, which learned potentials quenched from the melt and DFT then relaxed. One cell's values scatter about the glass's. Springs hindered gas molecules from forming while it was hot, and where there is Si they also hinder any O from bonding to C or H. The density is an input. So fast a quench leaves far more dangling bonds than a real film has, and the composition may really crystallise or unmix. VASP then calculated the cells in r²SCAN+rVV10 at one k-point, without spin. A cell counts as relaxed if no force is over 0.15 eV/Å. A learned potential proposes how the ions follow a strain or a field, and directions in which it slides are pinned. That can leave one cell's modulus a fifth too high. The moduli are Voigt's averages, an upper bound. Neighbours are counted within 0.4 Å of the sum of their covalent radii but not across four-membered rings, and their means are over the atoms other than hydrogen. The mean bond length averages each kind of bond's median, and leaves out bonds to hydrogen. The formation energy is from the elements' crystals and molecules, whose runs had their own cutoff and k-meshes, with no correction. The electrons' responses are plain r²SCAN's. The spectrum is of independent electrons on a finer mesh, with the empty bands raised by HSE06's shift. The index is at 633 nm, from ε∞ in a finite field, with that spectrum's dispersion. A defect's absorption can pull a cell's index below √ε∞.", "check_against_measurements": {"summary": "Against measurements on deposited films, at their measured densities, this method's mean error, and its root-mean-square error in a change, were: Young's modulus 15% high and 31% (9 cases, and 4 with no value); index 31% high and 76% (10 cases, and 7 with no value); dielectric constant κ 4% low and 23% (13 cases, and 1 with no value). Over amorphous materials of all sorts, they were 1% high and 2% for 50 bond lengths, and 1% high and 13% for 53 coordination numbers. The index did no better than predicting no change. No formation energy or thermal conductivity was compared.", "properties": {"Young's modulus": {"bar": "missed, with an error in a change of 31%, against a bar of 22% and 143% for predicting no change", "least_change_taken_as_resolved": "37%"}, "dielectric constant κ": {"bar": "missed, with an error in a change of 23%, against a bar of 15% and 40% for predicting no change", "least_change_taken_as_resolved": "27%"}, "mean bond length": {"bar": "missed, with an error in a change of 2.7% among films, against a bar of 2% and 22% for predicting no change", "least_change_taken_as_resolved": "4%"}, "mean coordination number": {"bar": "missed, with an error in a change of 13% (15% among films), against a bar of 10% and 69% for predicting no change", "least_change_taken_as_resolved": "17%"}}, "failed": {"refractive index": "an error in a change of 76%, against a bar of 3.5% and 18% for predicting no change"}}, "atoms_in_the_cell": {"B": 40, "C": 33, "H": 12, "N": 22}, "density_g_per_cm3": 3.148, "youngs_modulus_gpa": 589.858, "mean_coordination": 3.905, "mean_bond_length_angstrom": 1.546, "formation_energy_ev_per_atom": -0.043, "pressure_gpa": 39.091, "refractive_index": 2.912, "bulk_modulus_gpa": 379.023, "shear_modulus_gpa": 237.726, "electronic_dielectric_constant": 6.912, "hse06_gap_between_levels_at_gamma_ev": 1.853, "failures": ["It gave no ions' response. The learned potential, which proposes the ions' moves, kept sliding into other minima."], "structure_from_the_learned_potential": {"cubic_cell_side_angstrom": 8.463, "positions_angstrom": {"B": [[2.567, 4.416, 8.047], [0.26, 5.327, 0.997], [3.165, 3.022, 3.703], [1.73, 3.635, 5.982], [2.199, 0.833, 2.791], [0.631, 4.819, 5.077], [4.072, 0.683, 3.453], [0.946, 0.227, 6.726], [1.16, 2.84, 3.669], [2.377, 1.404, 5.268], [4.127, 7.52, 5.91], [0.409, 6.041, 7.676], [2.191, 2.692, 1.279], [0.423, 7.087, 4.641], [8.251, 0.634, 2.948], [3.716, 0.458, 0.811], [2.057, 7.045, 8.317], [5.926, 8.36, 2.068], [3.394, 7.124, 1.857], [4.574, 4.965, 3.086], [5.322, 2.408, 4.98], [3.328, 5.279, 5.028], [2.339, 7.535, 4.551], [4.523, 6.899, 3.643], [8.215, 1.158, 4.849], [6.863, 5.783, 4.055], [0.221, 3.1, 8.177], [5.725, 0.323, 8.094], [5.59, 2.077, 0.482], [5.322, 4.305, 0.385], [8.059, 6.898, 0.467], [5.561, 6.955, 6.265], [5.45, 8.297, 5.142], [7.118, 3.557, 6.119], [1.087, 7.191, 2.3], [6.974, 0.609, 6.498], [1.869, 5.216, 3.151], [7.235, 2.901, 3.322], [4.326, 3.406, 7.166], [0.81, 0.629, 0.79]], "C": [[1.695, 5.225, 1.608], [0.718, 8.004, 8.184], [6.118, 7.38, 7.762], [4.619, 6.226, 2.223], [4.377, 2.151, 7.916], [7.731, 2.442, 7.07], [4.154, 4.666, 7.963], [6.633, 4.93, 8.382], [3.384, 7.776, 8.199], [2.42, 0.952, 6.665], [1.845, 5.617, 7.359], [1.718, 3.204, 7.395], [6.766, 4.953, 6.865], [5.553, 5.486, 6.25], [7.037, 6.347, 2.656], [8.231, 6.569, 1.944], [4.737, 4.719, 5.41], [4.715, 0.968, 7.086], [3.55, 0.04, 6.907], [2.347, 1.959, 7.602], [6.496, 6.456, 0.335], [8.343, 1.328, 6.267], [5.69, 4.703, 4.191], [8.037, 5.909, 5.084], [6.953, 3.622, 1.885], [7.748, 6.14, 6.519], [6.548, 3.439, 4.555], [7.772, 4.17, 0.624], [5.579, 1.137, 5.838], [5.962, 6.729, 1.746], [3.12, 1.832, 0.325], [6.981, 7.437, 6.619], [6.861, 1.597, 8.029]], "H": [[0.281, 3.79, 5.758], [0.124, 2.386, 1.604], [4.323, 5.626, 7.51], [6.799, 4.62, 2.344], [1.638, 6.863, 6.315], [4.927, 2.51, 2.804], [7.116, 7.951, 4.18], [7.078, 1.446, 1.546], [7.605, 1.078, 0.142], [4.137, 7.007, 8.268], [8.445, 4.556, 3.147], [3.425, 4.265, 1.419]], "N": [[2.118, 2.744, 4.87], [7.031, 0.762, 2.27], [8.389, 2.022, 3.667], [5.21, 8.181, 3.664], [5.197, 0.649, 0.995], [3.584, 6.747, 4.781], [4.431, 2.158, 3.658], [1.328, 7.599, 5.698], [4.588, 3.394, 5.825], [3.351, 0.122, 2.216], [0.996, 0.219, 2.199], [8.074, 8.293, 4.196], [1.544, 6.696, 3.601], [2.14, 6.581, 1.316], [5.604, 3.288, 1.401], [3.21, 4.576, 3.605], [0.74, 2.145, 0.837], [2.475, 4.17, 1.071], [0.806, 4.296, 3.683], [2.646, 0.49, 4.205], [2.025, 5.088, 5.833], [2.217, 2.365, 2.703]]}}, "structure_relaxed_by_dft": {"cubic_cell_side_angstrom": 8.463, "positions_angstrom": {"B": [[2.563, 4.399, 8.054], [0.246, 5.325, 0.994], [3.138, 3.028, 3.702], [1.731, 3.625, 5.98], [2.155, 0.846, 2.786], [0.587, 4.792, 5.097], [4.001, 0.745, 3.405], [0.978, 0.232, 6.743], [1.151, 2.853, 3.68], [2.39, 1.406, 5.266], [4.22, 7.437, 5.899], [0.38, 5.943, 7.669], [2.207, 2.697, 1.27], [0.412, 7.075, 4.652], [8.229, 0.657, 2.965], [3.711, 0.414, 0.808], [2.048, 7.034, 8.301], [5.886, 8.407, 2.125], [3.377, 7.142, 1.802], [4.547, 4.931, 3.068], [5.317, 2.408, 4.962], [3.303, 5.262, 4.996], [2.321, 7.544, 4.559], [4.533, 6.952, 3.655], [8.22, 1.178, 4.859], [6.729, 5.91, 4.193], [0.241, 3.098, 8.171], [5.818, 0.341, 8.158], [5.575, 2.077, 0.515], [5.294, 4.299, 0.38], [8.116, 6.957, 0.407], [5.804, 6.936, 5.76], [5.543, 8.363, 4.962], [7.071, 3.559, 6.118], [1.068, 7.206, 2.299], [7.027, 0.557, 6.47], [1.825, 5.218, 3.153], [7.222, 2.854, 3.307], [4.348, 3.361, 7.157], [0.824, 0.681, 0.802]], "C": [[1.676, 5.222, 1.615], [0.778, 8.075, 8.206], [6.374, 7.427, 7.968], [4.587, 6.231, 2.269], [4.414, 2.098, 7.908], [7.732, 2.456, 7.075], [4.147, 4.633, 7.949], [6.605, 4.945, 8.39], [3.442, 7.682, 8.189], [2.513, 0.916, 6.645], [1.803, 5.57, 7.372], [1.737, 3.181, 7.389], [6.719, 4.975, 6.873], [5.532, 5.508, 6.172], [7.016, 6.408, 2.676], [8.187, 6.596, 1.925], [4.701, 4.692, 5.374], [4.809, 0.879, 7.083], [3.646, 8.433, 6.904], [2.423, 1.941, 7.574], [6.408, 6.395, 0.394], [8.37, 1.326, 6.268], [5.678, 4.65, 4.158], [8.025, 5.899, 5.113], [6.956, 3.645, 1.894], [7.749, 6.128, 6.549], [6.518, 3.411, 4.534], [7.759, 4.182, 0.63], [5.598, 1.113, 5.782], [5.926, 6.721, 1.793], [3.131, 1.791, 0.329], [6.959, 7.407, 6.675], [6.892, 1.608, 8.068]], "H": [[0.281, 3.764, 5.787], [0.155, 2.416, 1.626], [4.356, 5.571, 7.414], [6.794, 4.62, 2.375], [1.612, 6.837, 6.309], [4.894, 2.541, 2.792], [7.135, 7.918, 4.213], [7.077, 1.448, 1.541], [7.656, 1.123, 0.185], [4.197, 6.91, 8.257], [8.397, 4.535, 3.185], [3.423, 4.284, 1.445]], "N": [[2.126, 2.744, 4.878], [6.983, 0.844, 2.332], [8.406, 2.029, 3.683], [5.127, 8.286, 3.578], [5.178, 0.645, 1.027], [3.578, 6.757, 4.776], [4.397, 2.185, 3.644], [1.33, 7.593, 5.715], [4.57, 3.371, 5.819], [3.292, 0.124, 2.194], [0.954, 0.239, 2.198], [8.08, 8.303, 4.214], [1.521, 6.704, 3.605], [2.12, 6.587, 1.311], [5.582, 3.305, 1.414], [3.175, 4.577, 3.593], [0.751, 2.189, 0.84], [2.482, 4.181, 1.074], [0.778, 4.303, 3.695], [2.612, 0.498, 4.197], [2.017, 5.08, 5.839], [2.196, 2.374, 2.695]]}}, "run_times": ["melt and quenches on learned NEPs in LAMMPS, and an anneal on PET-MAD-S 1.6, 6 runs (107 to 110 atoms): 6,387 to 8,239 s each on 4 vCPUs (AMD EPYC).", "r²SCAN+rVV10 relaxation in VASP, 6 runs (107 to 110 atoms): 524 to 1,245 s each on 16 vCPUs (AMD EPYC, Intel Xeon).", "r²SCAN response to a field in VASP, 4 runs (107 to 110 atoms): 236 to 665 s each on 16 vCPUs (AMD EPYC, Intel Xeon).", "r²SCAN+rVV10 force constants in VASP, 3 runs (110 atoms): 375 to 465 s each on 16 vCPUs (AMD EPYC).", "r²SCAN+rVV10 elastic constants in VASP, 5 runs (107 to 110 atoms): 703 to 1,272 s each on 16 vCPUs (AMD EPYC).", "HSE06 levels in VASP, 4 runs (107 to 110 atoms): 36 to 75 s each on 16 vCPUs (AMD EPYC, Intel Xeon).", "r²SCAN optical spectrum in VASP, 4 runs (107 to 110 atoms): 146 to 237 s each on 16 vCPUs (AMD EPYC, Intel Xeon).", "r²SCAN+rVV10 force constants in VASP, with no result: 232 s on 16 vCPUs (Intel Xeon).", "r²SCAN+rVV10 elastic constants in VASP, with no result: 383 s on 16 vCPUs (AMD EPYC)."]}